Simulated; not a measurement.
{"formula": "WMoCr", "space_group": "P3m1", "property": "relaxed structure and formation energy", "method": {"name": "r²SCAN", "program": "dft", "known_error": "On magnetic metals in our tests, it missed measured formation enthalpies by 0.08 eV per atom and volumes by 2% on average. Its competing phases and elements may have used any of our builds. Put on one zero, their energies agreed within 0.13 meV per atom in nine of ten, but about one magnetic run in fifty ended in another state."}, "notes": ["A learned potential took the relaxation's first steps, and DFT finished it. No distortion of lower symmetry was looked for, except any that an order of spins or orbitals brings, so the crystal may be unstable against one.", "The hull is built from a list of measured and predicted phases of these elements, in the same method. Most of those were relaxed by a learned potential and then loosely by DFT, which in a few left the potential's cell as it was.", "In our tests the cohesive energies of 22 transition metals missed by 0.4 eV per atom on average, and a compound carries its elements' errors in proportion.", "The states at the Fermi level are averaged over about 0.1 eV.", "A label such as W1 counts that element's sites, in the structure's order.", "The formation energy is relative to bcc W, bcc Mo and antiferromagnetic bcc Cr.", "Our list of phases has no other structure of this formula, so none was compared.", "r²SCAN puts the magnetic metals Cr, Fe and Co too low in energy beside many of their compounds, so one that has been made can seem unstable, most of all where that element is among its competing phases. In our tests, the formation energies of CoSb, Co₂P, Zr₂Co, HfCo₂, FeGe, FeSi and Cr₃Si lay about 0.1 to 0.2 eV per atom above measured ones, but those of Pt's alloys with Cr or Fe (CrPt₃, FePt, FePt₃ and Fe₃Pt) lay about as far below."], "caution": "Some of these results are doubtful; see the notes after them.", "values": {"formation_energy_eV_per_atom": 0.138, "energy_above_hull_meV_per_atom": 143, "cohesive_energy_eV_per_atom": 5.56, "band_gap_eV": 0.0, "states_at_fermi_level_per_eV_per_atom": 0.45, "unenhanced_sommerfeld_coefficient_mJ_per_K2_per_mol_of_atoms": 1.06, "density_g_per_cm3": 12.76, "volume_Å3_per_atom": 14.4, "magnetic_order": "ferromagnetic", "kind_of_order_is_decided_in_this_method": true, "net_moment_μB_per_formula_unit": 0.24, "dimensions_of_bonding": 3, "is_polar": true, "nearest_neighbours_Å": {"Mo–Cr": 2.6, "W–Cr": 2.6, "W–Mo": 2.66}, "neighbours": {"W1": "6 Cr (3 at 2.64 and 3 at 2.65 Å), 5 Mo (2 at 2.66 and 3 at 3.05 Å) and 3 W at 3.04 Å", "W2": "5 Cr (1 at 2.60, 3 at 2.65 and 1 at 2.72 Å), 6 Mo (3 at 2.67 and 3 at 3.11 Å) and 3 W at 3.04 Å", "Mo1": "5 W (2 at 2.66 and 3 at 2.67 Å), 3 Mo at 2.66 Å and 6 Cr (3 at 3.07 and 3 at 3.08 Å)", "Mo2": "5 Cr (1 at 2.60, 3 at 2.65 and 1 at 2.72 Å), 3 Mo at 2.66 Å and 6 W (3 at 3.05 and 3 at 3.11 Å)", "Cr1": "5 W (1 at 2.60, 3 at 2.65 and 1 at 2.72 Å), 6 Mo (3 at 2.65 and 3 at 3.07 Å) and 3 Cr at 3.04 Å", "Cr2": "5 Mo (1 at 2.60, 1 at 2.72 and 3 at 3.08 Å), 6 W (3 at 2.64 and 3 at 2.65 Å) and 3 Cr at 3.04 Å"}, "lowest_mixture_of_other_formulas": [{"formula": "WMo", "space_group": "Pm-3m", "share_of_atoms": 0.667, "formation_energy_eV_per_atom": -0.008, "structure_is_from": "OQMD"}, {"formula": "Cr", "share_of_atoms": 0.333}], "energy_above_that_mixture_meV_per_atom": 143}, "structure": {"cell": {"a": 4.33, "c": 5.32}, "sites": [["W", "1a", 0, 0, 0], ["W", "1b", "1/3", "2/3", 0.3237], ["Mo", "1a", 0, 0, 0.4996], ["Mo", "1c", "2/3", "1/3", 0.6719], ["Cr", "1b", "1/3", "2/3", 0.8355], ["Cr", "1c", "2/3", "1/3", 0.161]], "relaxed_in": "r²SCAN", "before_relaxation": {"source": "a calculated one from the Alexandria database", "space_group": "P3m1", "cell": {"a": 4.342, "c": 5.37}, "sites": [["W", "1a", 0, 0, 0], ["W", "1b", "1/3", "2/3", 0.3236], ["Mo", "1a", 0, 0, 0.4999], ["Mo", "1c", "2/3", "1/3", 0.6729], ["Cr", "1b", "1/3", "2/3", 0.8355], ["Cr", "1c", "2/3", "1/3", 0.1618]]}}, "notes_on_the_results": {"notes": ["DFT often gives a metal weak moments that the real one lacks, so this one's may not be real.", "Its bands and formation energy have no values with spin–orbit coupling, since the further runs for that didn't find the crystal's magnetic state again. Those runs have no gap, with the coupling or without it."]}, "run_times": {"relaxation_and_ground_state": ["The learned potential PET-OMat, first guess at the structure, which DFT may not use (6 atoms): 9 s on 4 vCPUs (AMD EPYC).", "r²SCAN single point, 28 runs: from 10 s (6 atoms, 135 k-points, spin-polarised) to 39 s (6 atoms, 1,152 k-points, spin-polarised) on 4 vCPUs, summing to 9.3 min.", "r²SCAN single point, 16 runs (12 atoms, spin-polarised, light settings): from 13 s (224 k-points) to 21 s (256 k-points) on 16 vCPUs, summing to 4.4 min.", "r²SCAN relaxation, 2 runs (6 atoms, spin-polarised): 15 s (525 k-points, 5 steps) and 20 s (448 k-points, 9 steps) on 16 vCPUs (AMD EPYC).", "r²SCAN relaxation (6 atoms, 525 k-points, 5 steps): 19 s on 4 vCPUs (AMD EPYC).", "r²SCAN single point (6 atoms, 448 k-points, spin-polarised, light settings): 42 s on 4 vCPUs (AMD EPYC).", "r²SCAN single point with band energies (6 atoms, 1,152 k-points, bands at 250 k-points, spin-polarised): 22 s on 16 vCPUs (AMD EPYC).", "r²SCAN single point with density of states, 2 runs (6 atoms, 288 k-points, 2,304-point k-mesh for the density of states, spin-polarised): 13 to 19 s each on 16 vCPUs (AMD EPYC).", "r²SCAN+SOC single point with density of states (6 atoms, 288 k-points, 2,304-point k-mesh for the density of states): 32 s on 16 vCPUs (AMD EPYC).", "Together these used 2.4 vCPU-hours."]}}